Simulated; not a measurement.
{"formula": "Cr4OF11", "space_group": "P-1", "property": "refractive index and optical absorption", "method": {"name": "r²SCAN+U by independent particles, moved to HSE06's gap, without excitons, local fields, phonons or spin–orbit coupling", "program": "dft", "known_error": "We have no test on magnets, and in our tests on 54 other crystals with direct gaps over 1.2 eV, it missed the refractive index measured below the gap by 3% on average."}, "notes": ["The onsets share the error of HSE06's gap. In our tests on 44 magnetic insulators of 3d metals, HSE06 missed the measured gap, mostly an edge of absorption, by 0.7 eV on average, and was usually too wide.", "Coordinates of k are in the reciprocal axes of the conventional cell.", "The remaining notes are on the crystal's structure and ground state.", "In our tests on five chlorides and bromides, the gap in r²SCAN with a U was up to 1.5 eV too narrow. We have tested no fluoride, whose gap may be several eV too narrow.", "r²SCAN+U can choose the wrong magnetic order, or give one to a crystal that really has none."], "caution": "Some of these results are doubtful; see the notes after them.", "structure": {"cell": {"a": 4.929, "b": 5.218, "c": 16.343, "alpha": 84.72, "beta": 81.33, "gamma": 61.81}, "sites": [["Cr", "1a", 0, 0, 0], ["Cr", "1h", 0.5, 0.5, 0.5], ["Cr", "2i", 0.111, 0.141, 0.6284], ["Cr", "2i", 0.2406, 0.2727, 0.2548], ["Cr", "2i", 0.3796, 0.3675, 0.8734], ["O", "2i", 0.1948, 0.5659, 0.3132], ["F", "2i", 0.0585, 0.6838, 0.9369], ["F", "2i", 0.0919, 0.0988, 0.346], ["F", "2i", 0.0882, 0.72, 0.4698], ["F", "2i", 0.1655, 0.5229, 0.7776], ["F", "2i", 0.1566, 0.1504, 0.9039], ["F", "2i", 0.3036, 0.9488, 0.1895], ["F", "2i", 0.3452, 0.3453, 0.5958], ["F", "2i", 0.3424, 0.9675, 0.7196], ["F", "2i", 0.41, 0.7809, 0.0305], ["F", "2i", 0.4006, 0.41, 0.1566], ["F", "2i", 0.4361, 0.8169, 0.5633]], "relaxed_in": "r²SCAN+U (U = 1 eV on Cr)", "starting_structure": "a calculated one from the Alexandria database"}, "values": {"refractive_index_at_long_wavelengths": 1.76, "electronic_permittivity": 3.1, "refractive_index_at_589_nm": 1.84, "refractive_index_at_589_nm_by_polarisation": {"at 36° from c": 1.67, "along a": 1.68, "at 42° from b": 2.14}, "birefringence_at_long_wavelengths": 0.323, "birefringence_at_589_nm": 0.468, "abbe_number": null, "onset_of_direct_absorption_at_1_per_μm_eV": 2.77, "onset_above_band_gap_eV": 0.09, "onset_of_direct_absorption_at_10_per_μm_eV": 3.1, "direct_absorption_at_589_nm_per_μm": 0, "efficiency_of_an_ideal_solar_cell_0.5_μm_thick_by_direct_absorption_percent": 6.2}, "ground_state": {"method": "r²SCAN+U", "program": "dft", "energy_above_hull_meV_per_atom": 28, "magnetic_order": "ferromagnetic", "kind_of_order_is_decided_in_this_method": false}, "notes_on_the_results": {"notes": ["Every transition is moved up by 1.63 eV, which makes the least direct gap 2.71 eV, as in HSE06. That is also its band gap, to within 0.02 eV. The calculated cell is nearly 4 copies of a smaller one, whose bands it folds together, so the least direct gap here may be an indirect gap of that smaller cell.", "The transition across r²SCAN+U's least direct gap, at a point near k = (0.12, 0.05, 0.03) in this cell's folded zone, is forbidden or nearly so: its Kane energy 2|p|²/m is under 0.01 eV. No transition at that point up to 3.0 eV higher has a mean Kane energy of 1 eV.", "Some polarisation reaches 1 per μm at 2.75 eV, and at 3.17 eV all of them do, a spread of 0.42 eV. The first polarisation lies at 35° from b and the last at 9° from a, 81° apart. In between, the strongest absorption falls back to 0.07 per μm, at 2.88 eV.", "Up to 10 eV, the mean ε₂, smoothed by 0.1 eV, has peaks of 2.6 at 3.3 eV, 1.2 at 5.7 eV and 3.8 at 9.5 eV.", "The mean index rises by 0.1027 from 656 to 486 nm, for an Abbe number of 8.2, which doesn't count, since the crystal absorbs at or near those wavelengths.", "Sunlight (AM1.5G) offers 4.1 mA/cm² above the band gap of 2.69 eV, of which a film 500 nm thick on a mirror, with no reflection at its front, absorbs 2.8. With only the radiative loss of a perfect absorber with that gap, a film's efficiency would be 6.2%. That is as uncertain as the absorption near the edge.", "The shift exceeds the gap that it corrects, so the strength of the absorption near the edge is uncertain. Where that absorption is strong, the index is uncertain too, even at long wavelengths. In a magnet one shift for all transitions is crude, and those within an ion's own shell, which colour many such crystals, are missing.", "The remaining notes are on the crystal's structure and ground state.", "The magnetic order is undecided, since the runs disagree on how the lowest states rank."]}, "run_times": {"this_property": ["HSE06 single point with band energies (32 atoms, 24 k-points, bands at 6 k-points, spin-polarised): 2.4 min on 16 vCPUs (Intel Xeon).", "r²SCAN+U single point with independent-particle optics (32 atoms, 112 k-points, 275 bands, k·p interpolation between the k-points, spin-polarised): 4.0 min on 16 vCPUs (Intel Xeon).", "r²SCAN+U single point with independent-particle optics (32 atoms, 112 k-points, 1 k-point for the optics, 80 empty bands, spin-polarised): 78 s on 16 vCPUs (AMD EPYC).", "Together these used 2.1 vCPU-hours."]}}